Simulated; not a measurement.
{"formula": "PuNi5", "space_group": "P6/mmm", "property": "Bader charges", "method": {"name": "r²SCAN, with Bader's analysis of the density", "program": "our DFT code", "known_error": "In our tests on over 100 crystals, our DFT code's and VASP's mean charges of an element differed by 0.01 e in the median, and by about 0.3 e at most, in perchlorates, where our DFT code's match a calculation with all the electrons."}, "notes": ["A Bader charge is not an oxidation state: in a salt it's usually smaller, and in an alloy it also counts how the atoms share the space.", "Our own script averages the atoms' charges, and gives any maximum of the density on a bond between two like atoms of a non-metal or metalloid to those atoms.", "Electrons between the atoms, as in an electride, count as an atom's unless the density has a maximum there.", "The values leave out spin–orbit coupling.", "The remaining notes are on the crystal's structure and ground state.", "A partly filled 5f shell has several states in r²SCAN, and a calculation can end in one that is up to 0.1 eV per atom above the lowest, with another gap and another ranking of the magnetic orders. In our tests, r²SCAN's volumes for metals with moments on plutonium ran from 6% too small to 10% too large.", "The ground state's moments on plutonium are the spins alone, without the orbital moments that spin–orbit coupling brings. The real moments on plutonium, and their order, may be quite different, and in many such metals they vanish.", "DFT can miss strong correlation in the 5f bands of plutonium, so the real states at the Fermi level may be quite different.", "r²SCAN can give a metal moments that are too large, or that the real one lacks, and can choose the wrong order."], "structure": {"cell": {"a": 4.858, "c": 3.911}, "sites": [["Pu", "1a", 0, 0, 0], ["Ni", "2c", "1/3", "2/3", 0], ["Ni", "3g", 0.5, 0, 0.5]], "relaxed_in": "r²SCAN", "starting_structure": "a measured one from the Crystallography Open Database"}, "values": {"mean_charges_e": {"Pu": 1.37, "Ni": -0.27}, "mean_basin_volumes_Å3": {"Pu": 18.8, "Ni": 12.2}}, "ground_state": {"method": "r²SCAN", "program": "our DFT code", "energy_above_hull_meV_per_atom": 0, "magnetic_order": "ferrimagnetic"}, "run_times": {"this_property": ["Our DFT code, r²SCAN single point with Bader charges (6 atoms, 1,300 k-points, spin-polarised): 62 s on 4 vCPUs (AMD EPYC)."]}}